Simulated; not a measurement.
{"formula": "SrCaF4", "space_group": "R-3m", "property": "point defect", "of": {"defect": "S on F's site", "site": ["F", "6c", 0, 0, 0.1292]}, "method": {"name": "r²SCAN supercell at one k-point, searched from several starting structures in PBEsol, relaxed in VASP, given its energies by single points in our DFT code, corrected for its size, and set against HSE06's band edges", "program": "VASP 6.6.1 for the supercells' structures, with our DFT code for their energies, our DFT code for the band edges and the permittivity, and pydefect 0.10.1 for the correction", "known_error": "Twenty-four acceptors' levels were 0.26 eV from measured ones on average, and mostly too deep; formation energies were 0.5 eV off for Schottky and Frenkel pairs, nearly all in halides, and a like calculation of neutral oxygen vacancies was 0.8 eV off. All those tests but the oxygen vacancies' had VASP's energies for the supercells, and not our DFT code's. The cells weren't relaxed again in our DFT code, which would usually change the energies only slightly. A capture's relaxation and emission peak are more sensitive to that."}, "notes": ["The remaining notes are on the crystal's structure and ground state.", "The gap of a halide in r²SCAN is typically 25 to 35% too narrow, by our tests."], "caution": "Some of these results are doubtful; see the notes after them.", "structure": {"cell": {"a": 3.979, "c": 19.408}, "sites": [["Sr", "3a", 0, 0, 0], ["Ca", "3b", 0, 0, 0.5], ["F", "6c", 0, 0, 0.1292], ["F", "6c", 0, 0, 0.3794]], "relaxed_in": "r²SCAN", "starting_structure": "a calculated one from the Alexandria database"}, "values": {"host_band_gap_eV": 9.04, "stable_charges": [3, 2, 1, 0, -1], "further_charges_may_be_stable": true, "transition_levels": [{"charges": "+3/+2", "above_valence_band_eV": 2.12, "below_conduction_band_eV": 6.92}, {"charges": "+2/+1", "above_valence_band_eV": 2.76, "below_conduction_band_eV": 6.28}, {"charges": "+1/0", "above_valence_band_eV": 3.84, "below_conduction_band_eV": 5.19}, {"charges": "0/-1", "above_valence_band_eV": 4.8, "below_conduction_band_eV": 4.24}], "formation_energy_with_fermi_level_at_valence_band_top_eV": {"+3": null, "+2": -3.65, "+1": null, "0": 2.95, "-1": 7.75}, "formation_energy_with_fermi_level_in_mid_gap_eV": 2.95, "growth_for_these_energies": {"favours_the_defect": "most", "chemical_potentials_from_elements_at_0_K_eV": {"S": 0.0, "F": -3.9}, "in_equilibrium_with": ["the phases into which the crystal would decompose, in its place", "elemental S", "solid SrF₂ from the Materials Project", "solid SrS from the Materials Project"]}, "unpaired_electrons": {"+3": null, "+2": 1, "+1": null, "0": 1, "-1": 0}, "capture_of_a_carrier": {"charge_before": -1, "captures": "hole", "zero_phonon_line_eV": 4.8, "relaxation_energy_eV": null, "mean_phonon_energy_meV": null, "huang_rhys_factor": null, "classical_barrier_to_nonradiative_capture_eV": null, "emission_peak_if_radiative_eV": null, "emission_width_at_300_K_eV": null}}, "ground_state": {"method": "r²SCAN", "program": "our DFT code", "energy_above_hull_meV_per_atom": 15, "magnetic_order": "none"}, "notes_on_the_results": {"notes": ["Charges from +3 to −1 were calculated, in a supercell of 66 atoms whose images lie 10.5 Å apart. There, at one mean-value k-point, away from Γ, VASP relaxed 17 defect structures with PBEsol, and then, with r²SCAN, the best at each charge that the defect held. A relaxation stops, often at its first step in the second functional, once it is predicted to gain under 4 meV more in the first or 8 meV in the second, and that gain is counted. One that runs out of steps may have up to 50 meV left. The size correction (after Kumagai and Oba) uses a static permittivity of 6.8 to 7.6 by axis. Of two sites it is on the one that is lowest at a charge of −1, by 0.33 eV in PBEsol. Its other charges were started only there, and on another site its levels may differ.", "Aligned by the mean electrostatic potential, HSE06's valence-band top lies 1.04 eV below r²SCAN's, and its conduction-band bottom 0.37 eV above r²SCAN's, whose gap is 7.62 eV with the supercell's settings. Unless it is said below, a deep level stays put while those edges move, so its depth changes by that edge's shift.", "The formation energies and levels are from single points in our DFT code with r²SCAN, at the same k-point, on the structures that VASP relaxed: the perfect cell's and the defect's at charges of +3, +2, +1, 0 and −1. The elements' energies are our DFT code's too, as the chemical potentials are. The structures, the spins, the orbitals that decide which states count and the relaxation that follows a capture are VASP's. So are r²SCAN's own gap and band edges above, and the energy by which the perfect crystal traps a carrier, which therefore compares only roughly with the energies here.", "At a charge of −1, it has 3 Ca at 2.56 Å, 1 Sr at 2.74 Å and 6 F at 2.92 to 3.07 Å, where F had 3 Ca at 2.41 Å, 1 Sr at 2.51 Å and 6 F at 2.72 to 2.81 Å. At a charge of 0, with one unpaired electron and 76% of the atoms' spin on one S, it has 6 F at 2.53 to 3.04 Å, 3 Ca at 2.63 to 2.70 Å and 1 Sr at 2.88 Å, where F had 3 Ca at 2.41 Å, 1 Sr at 2.51 Å and 6 F at 2.72 to 2.81 Å, and lies 0.3 Å off the site. At a charge of +1, it has 3 F at 1.73 to 2.84 Å and 2 Ca at 2.60 Å, where F had 3 Ca at 2.41 Å, 1 Sr at 2.51 Å and 6 F at 2.72 to 2.81 Å (of which 1 Sr is now 3.64 Å away, 1 Ca is now 3.31 Å away and 3 F are now 3.31 to 3.89 Å away), and lies 1.3 Å off the site. At a charge of +2, with one unpaired electron and 64% of the atoms' spin on one S, it has 3 F at 1.85 to 2.76 Å, where F had 3 Ca at 2.41 Å, 1 Sr at 2.51 Å and 6 F at 2.72 to 2.81 Å (of which 1 Sr is now 4.00 Å away, 3 Ca are now 2.63 to 3.12 Å away and 3 F are now 3.46 to 3.91 Å away), and lies 1.5 Å off the site, and one Ca atom has moved 0.7 Å away from the defect's site. At a charge of +3, it has 6 F at 1.74 to 2.92 Å, where F had 3 Ca at 2.41 Å, 1 Sr at 2.51 Å and 6 F at 2.72 to 2.81 Å (of which 1 Sr is now 2.83 Å away and 3 Ca are now 2.82 to 2.96 Å away), and 2 F atoms have moved 1.1 Å towards the defect's site.", "These energies put the crystal 15 meV per atom above its competing phases of other formulas, which is within the functional's error, so it is taken as level with them, which narrows the chemical potentials' range or fixes them.", "At a charge of −1 the defect can capture a hole from the valence-band top, which frees 4.80 eV. The energy that the atoms then give to phonons is too sensitive to the small forces that were left on the initial structure, so it isn't given, and nor is what follows from it. Any error in HSE06's gap passes into these energies. The hole is taken from its band's edge, though by this method it first traps itself in this crystal, by 2.08 eV, which would lower the zero-phonon line by as much.", "F₂ is taken as no richer than at 1000 K and 1 bar, and all else is at 0 K. With the Fermi level near enough to the valence-band top, or less than 1.29 eV below the conduction-band bottom, its energy is below zero, so it would form until it had pushed the Fermi level back.", "The size correction reaches 2.7 eV, so the energy at a charge of +3 is less sure. By this method, the last hole at a charge of +3 is bound hardly more deeply, if at all, than one that traps itself in the perfect crystal, which gains 2.08 eV with its self-interaction avoided. So it may belong or pass to the host, and that charge may not be stable. No charge more positive than +3 was calculated, though it may reach one, so a level may be missing, and the formation energy too high. Only the nearest neighbours are listed, so longer bonds may be left out. HSE06 often makes so wide a gap too narrow, by a few tenths of an eV or, in the widest, by over 2 eV, so levels may lie further from one edge or both than is given, and one just inside the true gap may be missed. The edges' error also passes into the formation energies of charged states, and of those with a shallow or localised carrier.", "Another form of this crystal is 1 meV per atom lower, so this one may be unstable to a distortion that this supercell can't hold.", "With two or more holes, this defect may have a lower structure than the search found, since the atoms around it can then bond or move in more ways than were tried. So the values that this is likeliest to change aren't given, and the others are for the structures that were found."]}, "run_times": {"this_property": ["Our DFT code, r²SCAN single point (6 atoms, 108 k-points): 5 s on 4 vCPUs (Intel Xeon).", "Our DFT code, HSE06 single point with band energies (6 atoms, 64 k-points, bands at 1 k-point): 9 s on 16 vCPUs (AMD EPYC).", "Our DFT code, r²SCAN single point with band energies (6 atoms, 256 k-points, bands at 4 k-points): 8 s on 4 vCPUs (Intel Xeon).", "Our DFT code, r²SCAN DFPT Γ-point phonons, permittivity and Born charges with their ground state (6 atoms, 108 k-points, further k-points of its own for the field's response): 30 s on 4 vCPUs (Intel Xeon).", "pydefect, finite-size charge corrections, 19 runs: 2 to 3 s each on 4 vCPUs (AMD EPYC), summing to 48 s.", "Our DFT code, r²SCAN single point, 6 runs (66 atoms, 1 k-point): from 10 s to 63 s (spin-polarised, charged cell) on 4 vCPUs (Intel Xeon), summing to 3.4 min.", "Its runs, timed or not, include those on the perfect crystal, and any on an element, but not those behind its hull of competing phases."]}}